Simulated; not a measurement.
{"formula": "Ba5GeBi2", "space_group": "Pnma", "property": "electric field gradients and quadrupole couplings", "method": {"name": "r²SCAN+rVV10", "program": "dft", "known_error": "In our tests on 74 crystals, 83 quadrupole couplings of various elements lay typically 10% from the measured ones, and within 25% four times in five, though small ones can be far off."}, "notes": ["The gradients are for atoms at rest. Vzz is the tensor's principal value of largest size. A coupling is the size of eQVzz/h, for the isotope's tabulated quadrupole moment Q (Stone, IAEA, INDC(NDS)-0833, 2021, and for Bi arXiv:2503.19488). A site's number counts its element's sites in the structure's order. The gradients are calculated with harder PAW data than usual, which can change the gradients at elements other than Bi by about a tenth.", "Spin–orbit coupling is left out, which can move the gradients at and beside Bi. In our tests it moved some heavy elements' by next to nothing, and Bi's in Bi₂Se₃ by over half.", "The remaining notes are on the crystal's structure and ground state.", "Without spin–orbit coupling, the gap in r²SCAN+rVV10 of a compound of Pb, Bi or Po can be far wider than the real one, as it is in PbTe and Bi₂Te₃.", "With spin–orbit coupling a gap in r²SCAN+rVV10 is usually too narrow, so it needn't be nearer the real one than the gap without."], "caution": "Some of these results are doubtful; see the notes after them.", "structure": {"cell": {"a": 14.163, "b": 10.52, "c": 8.98}, "sites": [["Ba", "4c", -0.0001, 0.25, 0.0587], ["Ba", "4c", 0.2003, 0.25, 0.6474], ["Ba", "4c", 0.2846, 0.25, 0.1697], ["Ba", "8d", 0.0742, 0.5264, 0.319], ["Ge", "4c", 0.0112, 0.25, 0.4408], ["Bi", "8d", 0.1685, 0.006, 0.9368]], "relaxed_in": "r²SCAN+rVV10", "starting_structure": "a guess, made by putting other elements into another crystal's structure, and relaxing or resizing it with learned potentials"}, "values": {"sites": {"Ba1": {"Vzz_1e21_V_per_m2": 11.8, "asymmetry": 0.02, "isotope": "137Ba", "quadrupole_coupling_size_MHz": 67.4, "highest_NQR_line_MHz": 33.7}, "Ba2": {"Vzz_1e21_V_per_m2": 6.3, "asymmetry": 0.04, "isotope": "137Ba", "quadrupole_coupling_size_MHz": 36.0, "highest_NQR_line_MHz": 18.0}, "Ba3": {"Vzz_1e21_V_per_m2": 4.98, "asymmetry": 0.95, "isotope": "137Ba", "quadrupole_coupling_size_MHz": 28.4, "highest_NQR_line_MHz": 16.2}, "Ba4": {"Vzz_1e21_V_per_m2": -6.22, "asymmetry": 0.29, "isotope": "137Ba", "quadrupole_coupling_size_MHz": 35.5, "highest_NQR_line_MHz": 18.0}, "Ge": {"Vzz_1e21_V_per_m2": 4.84, "asymmetry": 0.63, "isotope": "73Ge", "quadrupole_coupling_size_MHz": 22.9, "highest_NQR_line_MHz": 3.69}, "Bi": {"Vzz_1e21_V_per_m2": 10.4, "asymmetry": 0.85, "Vzz_axis": "at 85° to its shortest bond (to Ba)", "isotope": "209Bi", "quadrupole_coupling_size_MHz": 106, "highest_NQR_line_MHz": 16.6}}}, "ground_state": {"method": "r²SCAN+rVV10", "program": "dft", "energy_above_hull_meV_per_atom": 0, "magnetic_order": "none"}, "notes_on_the_results": {"notes": ["By Löwdin's projections, Bi's p orbital along the axis of Vzz holds 1.31 electrons, and the two across it 1.32 each on average. These counts move charge from anions to cations, so they compare only between sites with like neighbours, and to about 0.03 electron. In our tests an imbalance of under 0.2 electron followed the gradient poorly.", "Where the asymmetry is near 1, Vzz's sign and axis say little.", "The remaining notes are on the crystal's structure and ground state.", "The ground state's band edges weren't searched for again with spin–orbit coupling, so its gap with that may be too wide."]}, "run_times": {"this_property": ["r²SCAN+rVV10 single point with electric field gradients (32 atoms, 36 k-points, 800 eV cutoff): 2.8 min on 16 vCPUs (AMD EPYC).", "r²SCAN+rVV10 single point (32 atoms, 36 k-points): 61 s on 16 vCPUs (AMD EPYC).", "Together these used 61 vCPU-minutes."]}}